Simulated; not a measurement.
{"formula": "TiRhPdAu", "space_group": "Pmmm", "property": "Mössbauer parameters", "of": {"nucleus": "197Au"}, "method": {"name": "r²SCAN", "program": "dft", "known_error": "Those of linear gold(I) were 11 to 38% too small, and those of square-planar gold(III) up to 1.9 mm/s off, most of all where the measured one is near zero."}, "notes": ["Spin–orbit coupling is left out, which can move the gradients at and beside Au. In our tests it moved some heavy elements' by next to nothing, and Bi's in Bi₂Se₃ by over half.", "Where the asymmetry is near 1, the signs and Vzz's axis say little.", "The line was fitted to shifts from −1.47 to +2.45 mm/s, so one outside that range may be further off."], "values": {"sites": {"Au": {"isomer_shift_mm_per_s": null, "quadrupole_splitting_mm_per_s": -1.11, "Vzz_1e21_V_per_m2": -9.21, "asymmetry": 0.92, "Vzz_axis": "along a"}}}, "structure": {"cell": {"a": 3.756, "b": 3.906, "c": 4.109}, "sites": [["Ti", "1a", 0, 0, 0], ["Rh", "1f", 0.5, 0.5, 0], ["Pd", "1d", 0.5, 0, 0.5], ["Au", "1g", 0, 0.5, 0.5]], "relaxed_in": "r²SCAN", "starting_structure": "a calculated one from the Alexandria database"}, "ground_state": {"method": "r²SCAN", "program": "dft", "energy_above_hull_meV_per_atom": 9, "magnetic_order": "none"}, "notes_on_the_results": {"notes": ["The parameters are for atoms at rest. Velocities are for the γ ray of 77.3 keV. The splitting has the sign of eQVzz, for the ground level's tabulated quadrupole moment Q of +547 mb (Stone, IAEA, INDC(NDS)-0833, 2021).", "At Au the isomer shift comes out as +3.08 mm/s.", "By Löwdin's projections in the DFT code, Au's d orbitals hold 9.58 electrons, and dxy + dx²−y² − (dxz + dyz)/2 − dz² is −0.04, with z along the axis of Vzz. These counts move charge from anions to cations, so they compare only between sites with like neighbours, and to about 0.03 electron. A positive imbalance makes Vzz more positive, but uneven p orbitals, which aren't counted, often outweigh it.", "The isomer shift is against a source in Pt, from the density at the nucleus by a straight line that is fitted to the measured shifts of 12 sites. It misses those by nearly a fifth of their range, so the shift isn't given as a value."]}, "run_times": {"this_property": ["r²SCAN single point with electric field gradients (4 atoms, 15,960 k-points): 1.8 min on 4 vCPUs (Intel Xeon).", "r²SCAN single point with electric field gradients on a coarser k-mesh as a check (4 atoms, 6,300 k-points): 64 s on 4 vCPUs (Intel Xeon).", "r²SCAN single point (4 atoms, 3,432 k-points): 36 s on 4 vCPUs (AMD EPYC).", "Together these used 14 vCPU-minutes."]}}